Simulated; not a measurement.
{"formula": "La2ZnInSe5", "space_group": "Cmc2_1", "property": "electric field gradients and quadrupole couplings", "method": {"name": "r²SCAN+rVV10", "program": "dft", "known_error": "In our tests on 74 crystals, 83 quadrupole couplings of various elements lay typically 10% from the measured ones, and within 25% four times in five, though small ones can be far off."}, "notes": ["The gradients are for atoms at rest. Vzz is the tensor's principal value of largest size. A coupling is the size of eQVzz/h, for the isotope's tabulated quadrupole moment Q (Stone, IAEA, INDC(NDS)-0833, 2021). A site's number counts its element's sites in the structure's order.", "Spin–orbit coupling is left out, which can move the gradients at and beside In. In our tests it moved some heavy elements' by next to nothing, and Bi's in Bi₂Se₃ by over half."], "caution": "The crystal's structure or ground state is in some doubt; see the notes after the results.", "structure": {"cell": {"a": 4.132, "b": 17.488, "c": 12.509}, "sites": [["La", "4a", 0, 0.1157, 0], ["La", "4a", 0, 0.1283, 0.3543], ["Zn", "4a", 0, 0.454, 0.2694], ["In", "4a", 0, 0.1841, 0.6578], ["Se", "4a", 0, 0.0127, 0.6784], ["Se", "4a", 0, 0.2921, -0.0003], ["Se", "4a", 0, 0.3173, 0.3313], ["Se", "4a", 0, 0.3423, 0.6762], ["Se", "4a", 0, 0.4879, 0.9452]], "relaxed_in": "r²SCAN+rVV10", "starting_structure": "a calculated one from the Alexandria database"}, "values": {"sites": {"La1": {"Vzz_1e21_V_per_m2": -6.19, "asymmetry": 0.78, "isotope": "139La", "quadrupole_coupling_size_MHz": 30.8, "highest_NQR_line_MHz": 6.18}, "La2": {"Vzz_1e21_V_per_m2": -4.64, "asymmetry": 0.67, "isotope": "139La", "quadrupole_coupling_size_MHz": 23.1, "highest_NQR_line_MHz": 4.71}, "Zn": {"Vzz_1e21_V_per_m2": 2.64, "asymmetry": 0.2, "isotope": "67Zn", "quadrupole_coupling_size_MHz": 7.79, "highest_NQR_line_MHz": 2.32}, "In": {"Vzz_1e21_V_per_m2": -2.97, "asymmetry": 0.01, "Vzz_axis": "along b (towards a neighbouring Se)", "isotope": "115In", "quadrupole_coupling_size_MHz": 55.5, "highest_NQR_line_MHz": 9.24}, "Se1": {"Vzz_1e21_V_per_m2": -8.31, "asymmetry": 0.7}, "Se2": {"Vzz_1e21_V_per_m2": -11.5, "asymmetry": 0.17}, "Se3": {"Vzz_1e21_V_per_m2": 6.74, "asymmetry": 0.28}, "Se4": {"Vzz_1e21_V_per_m2": 5.88, "asymmetry": 0.34}, "Se5": {"Vzz_1e21_V_per_m2": 5.02, "asymmetry": 0.07}}}, "ground_state": {"method": "r²SCAN+rVV10", "program": "dft", "energy_above_hull_meV_per_atom": 81, "magnetic_order": "none"}, "notes_on_the_results": {"notes": ["Among the atoms of In, Vzz lies along 2 different directions.", "By Löwdin's projections, In's p orbital along the axis of Vzz holds 0.51 electrons, and the two across it 0.48 each on average. These counts move charge from anions to cations, so they compare only between sites with like neighbours, and to about 0.03 electron. In our tests an imbalance of under 0.2 electron followed the gradient poorly.", "At La1, La2, Zn, Se1, Se2, Se3, Se4 and Se5, a coarser mesh of k-points may change the gradient by up to a quarter, or by 0.04 × 10²¹ V/m² where it is small.", "The remaining notes are on the crystal's structure and ground state.", "The crystal's relaxation moved far from the starting structure."]}, "run_times": {"this_property": ["r²SCAN+rVV10 single point with electric field gradients, 2 runs (18 atoms): 67 s (192 k-points) and 97 s (432 k-points) on 16 vCPUs (Intel Xeon).", "r²SCAN+rVV10 single point (18 atoms, 192 k-points): 98 s on 16 vCPUs (Intel Xeon).", "Together these used 70 vCPU-minutes."]}}